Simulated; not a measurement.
{"material": "amorphous Sc₂Zn₂O₅ on GaN", "family": "amorphous insulators on GaN and silicon carbide", "design": {"channel": "GaN", "host": "Zn", "guest": "Sc", "share": 0.5, "nitrogen": 0}, "what": "one cell of amorphous Sc₂Zn₂O₅", "formula": "Sc26Zn26O65", "method": "Quenched from the melt with the learned potential PET-MAD, which also gave the vibrations, and relaxed with its cell in r²SCAN (our DFT code). The gap with vibrations is from one snapshot, so its difference from the gap at rest is noisy. A gap is at Γ. It passes over one filled level for every 20 anions, and up to as many empty ones that are spread over fewer than ten atoms. The optical permittivity is from r²SCAN in VASP.", "check_against_measurements": {"summary": "Barriers for holes were compared with 18 photoemission values from three groups, mostly of simple oxides on GaN. A change of insulator within one group's values was 0.63 eV off, against 1.03 eV for predicting no change, but among the metal oxides alone it was hardly better than predicting no change. Barriers for electrons failed the same check (1.6 eV off, no better than no change), and oxynitrides, the interface's own dipole and the other properties are unchecked.", "properties": {"barrier for holes": {"bar": "missed, with an error in a change of 0.63 eV, where 0.5 was allowed and predicting no change gives 1.03", "least_change_taken_as_resolved": "0.65 eV"}}, "failed": {"barrier for electrons": "an error in a change of 1.63 eV, against a bar of 0.50 and 1.60 for predicting no change"}}, "known_limit": "Against 12 measured cases on GaN and SiC, ten of this method's conduction edges were within about 0.8 eV, as often high as low. MgO's was about 3 eV too low, and that of an oxide of Al and Ti 1.5 eV too high. So a change in the barrier for electrons between insulators was no better than predicting none.", "caveats": ["By our own rule, a cell is partly crystallised if its cations' strongest Bragg peak is over half a perfect crystal's. Glassy ones have 0.15 to 0.4 of it, and some lie between.", "The hybrid's gaps of these glasses can miss those of real films by about 2 eV either way. Silica's is 9.9 eV against a measured 8.9 (Afanas'ev and Stesmans, 2000), and MgO's barriers on GaN are 2.3 eV for holes and 0.1 for electrons, against a measured 1.2 and 2.8 (Supardan and colleagues, 2019)."], "quench_ps": 15.3, "partly_crystallised": false, "density_g_cm3": 4.518, "optical_permittivity_zz": 4.098, "gap_ev": {"r2scan": 3.123, "hse06": 4.272, "dielectric_dependent_pbe0": 4.949, "dielectric_dependent_pbe0_with_vibrations": 4.726}, "cations": {"Sc": {"anions_around": 5.654, "median_bond_angstrom": 2.101}, "Zn": {"anions_around": 4.038, "median_bond_angstrom": 1.987}}, "largest_force_left_ev_angstrom": 0.018, "structure_from_learned_potential": {"lattice_angstrom": [[11.27, 0.0, 0.0], [0.0, 11.27, 0.0], [0.0, 0.0, 11.27]], "sites_fractional": [["O", 0.7383, 0.6712, 0.7237], ["Sc", 0.5291, 0.9834, 0.0268], ["Zn", 0.0129, 0.1224, 0.5377], ["O", 0.6024, 0.9098, 0.6092], ["Sc", 0.6877, 0.4157, 0.8894], ["O", 0.8511, 0.4754, 0.9404], ["Zn", 0.6665, 0.803, 0.2394], ["Zn", 0.6982, 0.0611, 0.8277], ["Zn", 0.9911, 0.4348, 0.5035], ["Zn", 0.3354, 0.4416, 0.2659], ["O", 0.2076, 0.7272, 0.8468], ["Sc", 0.912, 0.922, 0.3869], ["O", 0.438, 0.1885, 0.5863], ["Zn", 0.6389, 0.7211, 0.8537], ["O", 0.1991, 0.4951, 0.154], ["O", 0.0377, 0.989, 0.27], ["Sc", 0.3291, 0.4679, 0.0198], ["Sc", 0.5718, 0.3015, 0.1953], ["O", 0.8235, 0.8692, 0.5484], ["Zn", 0.6746, 0.0557, 0.2512], ["O", 0.2116, 0.6839, 0.5371], ["O", 0.5263, 0.9077, 0.2153], ["O", 0.9197, 0.0598, 0.0426], ["O", 0.9953, 0.2968, 0.6053], ["O", 0.7345, 0.9237, 0.3443], ["Zn", 0.4551, 0.0066, 0.3622], ["O", 0.9609, 0.5732, 0.5939], ["O", 0.7867, 0.4226, 0.7302], ["Zn", 0.8095, 0.2643, 0.3803], ["O", 0.8917, 0.7056, 0.9158], ["O", 0.5221, 0.4498, 0.5684], ["Zn", 0.2145, 0.2647, 0.3963], ["O", 0.3761, 0.2819, 0.3221], ["O", 0.3705, 0.5647, 0.3759], ["O", 0.1776, 0.122, 0.4822], ["O", 0.2504, 0.7908, 0.2839], ["Zn", 0.2036, 0.5723, 0.7744], ["Sc", 0.3725, 0.7296, 0.9115], ["Zn", 0.4263, 0.4451, 0.7185], ["O", 0.9334, 0.564, 0.1758], ["Zn", 0.246, 0.5152, 0.5032], ["Zn", 0.7004, 0.4651, 0.5923], ["Sc", 0.0365, 0.7264, 0.5374], ["Sc", 0.5438, 0.2828, 0.4735], ["O", 0.9407, 0.7265, 0.3653], ["Sc", 0.6909, 0.7503, 0.5766], ["Sc", 0.0428, 0.1257, 0.1547], ["Zn", 0.2203, 0.1809, 0.9101], ["O", 0.5343, 0.3419, 0.8107], ["O", 0.4614, 0.4368, 0.1345], ["O", 0.7242, 0.3008, 0.5264], ["O", 0.3587, 0.5367, 0.8609], ["Sc", 0.704, 0.0244, 0.5169], ["O", 0.8995, 0.4159, 0.3558], ["O", 0.1074, 0.7787, 0.0806], ["Sc", 0.7949, 0.2022, 0.0579], ["Sc", 0.8158, 0.6162, 0.0436], ["O", 0.1399, 0.4238, 0.4035], ["O", 0.4838, 0.155, 0.1213], ["O", 0.3112, 0.942, 0.7084], ["O", 0.8682, 0.1012, 0.4424], ["Sc", 0.8284, 0.5836, 0.3305], ["Sc", 0.1851, 0.9614, 0.3737], ["O", 0.3817, 0.6532, 0.0761], ["Sc", 0.7978, 0.9059, 0.0135], ["Sc", 0.4468, 0.8472, 0.6378], ["O", 0.8209, 0.7836, 0.1412], ["O", 0.2409, 0.1969, 0.7428], ["O", 0.3527, 0.9175, 0.4753], ["O", 0.6962, 0.0425, 0.0749], ["Zn", 0.1887, 0.9267, 0.0139], ["O", 0.533, 0.0901, 0.8748], ["Zn", 0.544, 0.5914, 0.1151], ["O", 0.5835, 0.1109, 0.4018], ["Sc", 0.3123, 0.1848, 0.1684], ["Sc", 0.8255, 0.2455, 0.68], ["O", 0.5916, 0.3978, 0.3431], ["Zn", 0.4913, 0.2439, 0.9586], ["Zn", 0.1659, 0.8677, 0.7379], ["O", 0.2567, 0.4461, 0.658], ["O", 0.4833, 0.7473, 0.7783], ["Sc", 0.8976, 0.5773, 0.768], ["O", 0.6451, 0.5799, 0.9718], ["Sc", 0.2969, 0.0922, 0.6174], ["Sc", 0.339, 0.7357, 0.4279], ["O", 0.7367, 0.2192, 0.2319], ["Sc", 0.0412, 0.4108, 0.228], ["O", 0.1885, 0.0936, 0.0567], ["Sc", 0.1229, 0.3326, 0.7249], ["O", 0.1447, 0.2513, 0.2355], ["O", 0.6512, 0.3158, 0.0325], ["O", 0.9418, 0.083, 0.6879], ["O", 0.6307, 0.8441, 0.9733], ["Zn", 0.3605, 0.874, 0.1804], ["O", 0.8071, 0.2112, 0.8687], ["O", 0.086, 0.9466, 0.8759], ["Zn", 0.5312, 0.1881, 0.7256], ["O", 0.064, 0.9023, 0.4907], ["O", 0.6525, 0.6286, 0.2492], ["O", 0.3215, 0.2905, 0.9989], ["O", 0.0568, 0.2419, 0.873], ["Zn", 0.9857, 0.7454, 0.1956], ["O", 0.721, 0.596, 0.478], ["O", 0.6884, 0.1266, 0.6672], ["Sc", 0.9661, 0.0822, 0.8653], ["O", 0.361, 0.8938, 0.008], ["O", 0.0182, 0.7793, 0.7074], ["Sc", 0.5504, 0.5565, 0.4162], ["O", 0.9535, 0.2951, 0.1109], ["Zn", 0.2211, 0.6697, 0.1567], ["O", 0.5051, 0.7177, 0.5072], ["Zn", 0.9805, 0.3713, 0.9504], ["O", 0.0616, 0.4819, 0.8185], ["Zn", 0.9013, 0.9064, 0.6958], ["Zn", 0.0462, 0.767, 0.9097], ["O", 0.3116, 0.0332, 0.2621], ["O", 0.825, 0.9504, 0.8439]]}, "structure_after_r2scan": {"lattice_angstrom": [[11.283, 0.03, 0.14], [0.03, 11.106, -0.09], [0.14, -0.09, 11.467]], "sites_fractional": [["O", 0.7395, 0.6728, 0.7215], ["Sc", 0.5316, 0.983, 0.0287], ["Zn", 0.0144, 0.117, 0.5378], ["O", 0.6001, 0.9115, 0.6107], ["Sc", 0.6927, 0.4077, 0.8919], ["O", 0.8515, 0.4763, 0.9415], ["Zn", 0.6669, 0.8012, 0.2405], ["Zn", 0.6998, 0.0679, 0.8236], ["Zn", 0.9932, 0.4337, 0.4997], ["Zn", 0.3291, 0.4462, 0.2677], ["O", 0.2084, 0.7287, 0.8465], ["Sc", 0.9111, 0.9215, 0.3852], ["O", 0.4414, 0.1882, 0.591], ["Zn", 0.639, 0.7177, 0.8538], ["O", 0.1977, 0.495, 0.1536], ["O", 0.0358, 0.9867, 0.2669], ["Sc", 0.3326, 0.4671, 0.0242], ["Sc", 0.5631, 0.2979, 0.2041], ["O", 0.8229, 0.8701, 0.548], ["Zn", 0.6781, 0.0533, 0.2531], ["O", 0.2105, 0.6879, 0.5369], ["O", 0.5265, 0.9041, 0.2167], ["O", 0.9179, 0.0599, 0.0374], ["O", 0.9992, 0.2973, 0.6033], ["O", 0.7329, 0.9213, 0.3482], ["Zn", 0.4535, 0.0102, 0.3565], ["O", 0.956, 0.5742, 0.5909], ["O", 0.7896, 0.4258, 0.7322], ["Zn", 0.8144, 0.2626, 0.378], ["O", 0.8892, 0.7122, 0.917], ["O", 0.5304, 0.4535, 0.5783], ["Zn", 0.2099, 0.265, 0.3904], ["O", 0.366, 0.2809, 0.3056], ["O", 0.3729, 0.564, 0.3805], ["O", 0.1788, 0.1232, 0.4784], ["O", 0.2514, 0.7885, 0.2855], ["Zn", 0.2058, 0.5695, 0.7786], ["Sc", 0.3725, 0.727, 0.9122], ["Zn", 0.4301, 0.4445, 0.724], ["O", 0.9297, 0.564, 0.1726], ["Zn", 0.2489, 0.515, 0.5079], ["Zn", 0.7095, 0.4758, 0.5972], ["Sc", 0.0347, 0.7277, 0.535], ["Sc", 0.5611, 0.2825, 0.4916], ["O", 0.9414, 0.7263, 0.3623], ["Sc", 0.6904, 0.7515, 0.5778], ["Sc", 0.0385, 0.1237, 0.1507], ["Zn", 0.2224, 0.1829, 0.9052], ["O", 0.5363, 0.341, 0.8158], ["O", 0.461, 0.4374, 0.14], ["O", 0.7374, 0.308, 0.5269], ["O", 0.3567, 0.5346, 0.8658], ["Sc", 0.702, 0.0234, 0.5167], ["O", 0.9035, 0.4166, 0.3535], ["O", 0.1083, 0.7783, 0.0806], ["Sc", 0.7923, 0.2035, 0.0607], ["Sc", 0.8126, 0.6171, 0.0433], ["O", 0.1448, 0.429, 0.4037], ["O", 0.4817, 0.1516, 0.1206], ["O", 0.3078, 0.9406, 0.7051], ["O", 0.8682, 0.1012, 0.4456], ["Sc", 0.8276, 0.584, 0.3274], ["Sc", 0.1828, 0.9623, 0.3671], ["O", 0.3818, 0.6548, 0.0771], ["Sc", 0.799, 0.9036, 0.0085], ["Sc", 0.4456, 0.8433, 0.6414], ["O", 0.8199, 0.7865, 0.1412], ["O", 0.239, 0.1909, 0.7381], ["O", 0.3517, 0.9242, 0.4737], ["O", 0.6962, 0.0406, 0.0792], ["Zn", 0.1914, 0.9265, 0.0097], ["O", 0.5355, 0.0881, 0.8777], ["Zn", 0.5451, 0.5907, 0.1166], ["O", 0.5836, 0.1119, 0.4027], ["Sc", 0.3079, 0.182, 0.1635], ["Sc", 0.8284, 0.2481, 0.6775], ["O", 0.5838, 0.3895, 0.354], ["Zn", 0.4963, 0.2453, 0.9647], ["Zn", 0.1635, 0.8647, 0.7377], ["O", 0.2622, 0.4461, 0.6594], ["O", 0.4843, 0.7463, 0.78], ["Sc", 0.8999, 0.5817, 0.7654], ["O", 0.6445, 0.5783, 0.972], ["Sc", 0.299, 0.0875, 0.6071], ["Sc", 0.3386, 0.7394, 0.4288], ["O", 0.7369, 0.2198, 0.2346], ["Sc", 0.0383, 0.4103, 0.2223], ["O", 0.185, 0.0953, 0.0515], ["Sc", 0.1253, 0.3308, 0.7202], ["O", 0.1351, 0.2481, 0.2361], ["O", 0.6487, 0.316, 0.0397], ["O", 0.9425, 0.0844, 0.6883], ["O", 0.6331, 0.8415, 0.9736], ["Zn", 0.3633, 0.867, 0.178], ["O", 0.8032, 0.2183, 0.8699], ["O", 0.085, 0.9443, 0.8778], ["Zn", 0.5226, 0.1831, 0.7327], ["O", 0.0606, 0.9061, 0.4869], ["O", 0.654, 0.6239, 0.2491], ["O", 0.3234, 0.2884, 0.9978], ["O", 0.0587, 0.243, 0.8699], ["Zn", 0.983, 0.7465, 0.1928], ["O", 0.7208, 0.5986, 0.4755], ["O", 0.6866, 0.1332, 0.6649], ["Sc", 0.9671, 0.0825, 0.8635], ["O", 0.3627, 0.8934, 0.0091], ["O", 0.0163, 0.7794, 0.7037], ["Sc", 0.5492, 0.5538, 0.4229], ["O", 0.9525, 0.2966, 0.107], ["Zn", 0.2191, 0.6706, 0.1581], ["O", 0.5013, 0.7175, 0.5116], ["Zn", 0.9813, 0.3731, 0.9479], ["O", 0.0591, 0.4843, 0.8126], ["Zn", 0.8979, 0.9066, 0.694], ["Zn", 0.0471, 0.7653, 0.9146], ["O", 0.3106, 0.0301, 0.2571], ["O", 0.8235, 0.9543, 0.8417]]}, "run_times": ["r²SCAN and HSE06 on the channel's crystal in our DFT code (4 atoms): 11 s on 16 vCPUs (Intel Xeon).", "melt, quench and vibrations of the glass with PET-MAD, 6 runs (117 atoms): 2,335 to 2,474 s each on 4 vCPUs (AMD EPYC).", "r²SCAN relaxation of the glass in our DFT code, 6 runs (117 atoms): 171 to 664 s each on 16 vCPUs (AMD EPYC, Intel Xeon).", "levels of the glass in our DFT code, once with HSE06 and twice with dielectric-dependent PBE0, 6 runs (117 atoms): 334 to 856 s each on 16 vCPUs (AMD EPYC, Intel Xeon).", "melt and quench of the insulator on the channel with PET-MAD, 10 runs (303 atoms): 978 to 2,049 s each on 16 vCPUs (AMD EPYC, Intel Xeon).", "r²SCAN relaxation of the stack in our DFT code, 10 runs (393 atoms): 326 to 1,011 s each on 16 vCPUs (AMD EPYC, Intel Xeon)."]}